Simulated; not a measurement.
{"material": "amorphous Hf₇₈Y₂₂ oxynitride with 47% N", "nominal_atomic_percent": {"Hf": 30.83, "N": 28.43, "O": 32.05, "Y": 8.69}, "how_its_cells_were_made": "The learned potential PET-MAD-S 1.6 cooled 6 melts of about 101 atoms (starting temperature 4500 K) at 98 to 300 K/ps, with its pressure corrected to DFT's, to 45% of their starting temperature, and then to 300 K in a few ps. VASP, in r²SCAN+rVV10 without spin, then relaxed each glass's atoms and volume at 0 K. Springs kept the hot anions from pairing. So fast a quench leaves more disorder than a real glass has, and the composition may really crystallise or unmix.", "cells": 6, "density": {"method": "The volume that VASP's r²SCAN+rVV10 gave after the learned potential's quench.", "known_error": "It was 4% from the measured density (root mean square) in 45 oxide glasses and dense films.", "g_per_cm3": 8.78}, "thermal_conductivity": {"method": "Calculated by the harmonic theory of Allen and Feldman, in r²SCAN+rVV10 without spin, by our plane-wave PAW DFT code. That relaxed each cell's atoms again at its volume, to 0.003 eV/Å, and found its force constants by perturbation theory, at 500 eV and Γ. They were interpolated to 4×4×4 wavevectors, with the long-ranged forces of the Born charges. A mode's diffusivity sums its couplings to the others by the heat flux, and we gave that sum's delta function a Gaussian's standard deviation of 1 to 1.1 meV, which is four spacings of the lower half of the modes. The modes have Bose–Einstein statistics, and the structure is frozen at every temperature. Anharmonicity, the long free paths of sound waves, any electrons' heat and a film's interfaces are left out.", "known_error": "It usually reads low, and it failed its check on films. For about 55 bulk oxide glasses at room temperature, it gave a median 0.8 of the measured value, and 0.65 to 1.1 for eight in ten. About a quarter of those were measured as diffusivities, which we multiplied by our own heat capacities. For 19 oxide and nitride films the median was 0.8 too, but that range was 0.5 to 1.6, and it predicted the changes between one laboratory's films no better than assuming none. In–Zn and In–Ga–Zn oxides read 0.45 to 0.75, and no oxide of Hf or Zr could be checked. Other temperatures are nearly unchecked, and the cold values can be much lower still, as Si₃N₄'s was at 100 K.", "numerical_tests": "In tests on three to fourteen oxide cells each, other k-points, a higher cutoff or HSE06 moved the value at 300 K by under 2%. Twice the atoms moved Al₂O₃'s by 2%, and SiO₂'s by −1 ± 8%. VASP's force constants, with our own sum, agreed within 3% in two cells.", "at_300_k_w_per_m_k": 0.783, "its_standard_error_over_the_cells": 0.008, "by_cell_at_300_k_w_per_m_k": {"1": 0.774, "2": 0.801, "3": 0.777, "4": 0.753, "5": 0.786, "6": 0.806}, "thermal_diffusivity_at_300_k_mm2_per_s": 0.335, "by_temperature_w_per_m_k": {"100 K": 0.411, "150 K": 0.549, "200 K": 0.653, "250 K": 0.729, "300 K": 0.783, "400 K": 0.851, "500 K": 0.888, "600 K": 0.911}}, "minimum_thermal_conductivity": {"method": "Cahill and Pohl's formula, for comparison, with the speeds of sound from Voigt's averages of VASP's r²SCAN+rVV10 elastic constants. For those a learned potential proposed how the ions follow a strain.", "known_error": "For about 75 oxides and nitrides, the value at 300 K was a median 1.0 times the measured one, and 0.7 to 1.6 for eight in ten. Such cells' Young's moduli average about a fifth under the measured ones, so the speeds are probably a tenth low.", "longitudinal_and_transverse_speeds_km_per_s": [4.77, 2.5], "at_300_k_w_per_m_k": 0.87, "at_high_temperature_w_per_m_k": 0.95}, "thermodynamics": {"method": "Our harmonic sums over the same r²SCAN+rVV10 modes of our DFT code, at constant volume.", "known_error": "They weren't checked against measurements. They leave out anharmonicity, expansion, the glass transition and the configurational entropy.", "heat_capacity_j_per_g_k": {"100 K": 0.119, "150 K": 0.172, "200 K": 0.213, "250 K": 0.244, "300 K": 0.266, "400 K": 0.295, "500 K": 0.311, "600 K": 0.321}, "vibrational_entropy_at_300_k_j_per_k_and_mole_of_atoms": 21.3, "zero_point_energy_mev_per_atom": 65.5}, "vibrations": {"method": "Our sums over the same harmonic r²SCAN+rVV10 modes and Allen–Feldman diffusivities of our DFT code, with the cells pooled. A participation ratio is 1 where all atoms share a mode's energy equally.", "known_error": "They weren't checked against measurements. In four cells of various glasses, VASP's wavenumbers agreed within about 5 cm⁻¹ (root mean square). So small a cell describes the lowest band poorly, and overstates a localised mode's participation ratio.", "columns": ["per cent of the modes", "their mean diffusivity in mm²/s", "per cent of the conductivity at 300 K", "their mean participation ratio at Γ", "per cent of the infrared intensity at Γ, by the Born charges of every cell"], "by_wavenumber_per_cm": {"0 to 50": [2.0, 0.798, 6.3, 0.2, 0.2], "50 to 100": [9.3, 0.467, 16.6, 0.26, 0.8], "100 to 150": [12.0, 0.391, 17.7, 0.28, 1.5], "150 to 200": [10.0, 0.348, 12.8, 0.31, 2.5], "200 to 250": [8.3, 0.241, 7.1, 0.3, 5.1], "250 to 300": [5.5, 0.21, 3.9, 0.28, 8.9], "300 to 350": [5.8, 0.276, 5.1, 0.27, 15.2], "350 to 400": [6.4, 0.313, 6.0, 0.28, 14.4], "400 to 450": [6.7, 0.322, 6.0, 0.28, 13.8], "450 to 500": [6.7, 0.3, 5.2, 0.28, 11.3], "500 to 550": [6.4, 0.287, 4.3, 0.27, 8.2], "550 to 600": [5.8, 0.275, 3.4, 0.26, 7.3], "600 to 650": [4.1, 0.278, 2.2, 0.25, 4.0], "650 to 700": [3.4, 0.287, 1.7, 0.23, 2.2], "700 to 750": [3.4, 0.224, 1.2, 0.18, 1.3], "750 to 800": [2.4, 0.133, 0.4, 0.11, 1.5], "800 to 850": [1.3, 0.079, 0.1, 0.06, 1.0], "850 to 900": [0.6, 0.057, 0.0, 0.04, 0.7], "900 to 950": [0.1, 0.021, 0.0, 0.02, 0.1]}}, "dielectric_response": {"method": "Perturbation theory in r²SCAN+rVV10 by our DFT code, on a shifted 2×2×2 mesh, with the ions' part from the harmonic modes at Γ. One soft mode can dominate that part in a cell, so these are medians over every cell.", "known_error": "These weren't themselves checked against measurements. In 356 oxide cells both constants were a median 2% above those of a method in VASP, whose static constant erred by about 25% against measured oxides. That one was 1.6 to 1.8 times too high for five of nine films with much La or Zr, and only 0.4 to 0.6 of the four highest measured constants, those of Nb₂O₅, SrTa₂O₆, LaLuO₃ and a bismuth borate.", "electronic_dielectric_constant": 5.64, "static_dielectric_constant": 23.3, "mean_born_charges_e": {"Hf": 4.69, "N": -3.24, "O": -2.68, "Y": 3.88}}, "notes_on_the_results": {"remarks": ["1 of the 6 melts showed Bragg peaks at first, and ended amorphous only when cooled again, faster."]}, "run_times": ["r²SCAN+rVV10 relaxation, perturbation theory with a field and Allen–Feldman sums in our DFT code, 6 runs (99 to 104 atoms): 926 to 1,066 s each on 16 vCPUs (AMD EPYC)."]}